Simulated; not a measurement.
{"formula": "Rh8Ir2Pt", "space_group": "C2/m", "property": "electric field gradients and quadrupole couplings", "method": {"name": "r²SCAN", "program": "dft", "known_error": "These runs use's own PAW data, which differ from the ground state's."}, "notes": ["The gradients are for atoms at rest. Vzz is the tensor's principal value of largest size. A coupling is the size of eQVzz/h, for the isotope's tabulated quadrupole moment Q (Stone, IAEA, INDC(NDS)-0833, 2021). A site's number counts its element's sites in the structure's order.", "Spin–orbit coupling is left out, which can move the gradients at and beside Ir and Pt. In our tests it moved some heavy elements' by next to nothing, and Bi's in Bi₂Se₃ by over half.", "We haven't compared a gradient at Pt with measurement, so the known error doesn't cover it."], "caution": "Some of these results are doubtful; see the notes after them.", "structure": {"cell": {"a": 13.781, "b": 3.816, "c": 6.041, "beta": 105.16}, "sites": [["Rh", "4i", 0.0921, 0, 0.4591], ["Rh", "4i", 0.1832, 0, 0.9096], ["Rh", "4i", 0.362, 0, 0.8126], ["Rh", "4i", 0.4527, 0, 0.2745], ["Ir", "4i", 0.2719, 0, 0.3637], ["Pt", "2a", 0, 0, 0]], "relaxed_in": "r²SCAN", "starting_structure": "a calculated one from the Alexandria database"}, "values": {"sites": {"Rh1": {"Vzz_1e21_V_per_m2": -0.47, "asymmetry": 0.18}, "Rh2": {"Vzz_1e21_V_per_m2": -0.42, "asymmetry": 0.17}, "Rh3": {"Vzz_1e21_V_per_m2": -0.54, "asymmetry": 0.51}, "Rh4": {"Vzz_1e21_V_per_m2": 0.53, "asymmetry": 0.79}, "Ir": {"Vzz_1e21_V_per_m2": -0.67, "asymmetry": 0.18, "Vzz_axis": "at 20° to its shortest bond (to Rh)", "isotope": "191Ir", "quadrupole_coupling_size_MHz": 13.2, "highest_NQR_line_MHz": 6.61}, "Pt": {"Vzz_1e21_V_per_m2": -0.78, "asymmetry": 0.59}}}, "ground_state": {"method": "r²SCAN", "program": "dft", "energy_above_hull_meV_per_atom": 1, "magnetic_order": "none"}, "notes_on_the_results": {"notes": ["At Ir, a coarser mesh of k-points changes the gradient by 5%.", "By Löwdin's projections in the DFT code, Ir's d orbitals hold 7.80 electrons, and dxy + dx²−y² − (dxz + dyz)/2 − dz² is 0.00, with z along the axis of Vzz. These counts move charge from anions to cations, so they compare only between sites with like neighbours, and to about 0.03 electron. A positive imbalance makes Vzz more positive, but uneven p orbitals, which aren't counted, often outweigh it.", "The gradient at Pt is what is left of large parts that cancel.", "The gradient at Ir is less sure than the known error says.", "At Rh1, Rh2, Rh3, Rh4 and Pt, a coarser mesh of k-points may change the gradient by up to a quarter, or by 0.04 × 10²¹ V/m² where it is small."]}, "run_times": {"this_property": ["r²SCAN single point with electric field gradients (11 atoms, 1,344 k-points): 68 s on 16 vCPUs (Intel Xeon).", "r²SCAN single point with electric field gradients on a coarser k-mesh as a check (11 atoms, 600 k-points): 59 s on 4 vCPUs (Intel Xeon).", "r²SCAN single point (11 atoms, 600 k-points): 22 s on 16 vCPUs (Intel Xeon).", "Together these used 28 vCPU-minutes."]}}